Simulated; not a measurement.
{"formula": "Ba7PdAg4", "space_group": "Cm", "property": "electric field gradients and quadrupole couplings", "method": {"name": "r²SCAN", "program": "our DFT code", "known_error": "In our tests on 74 crystals, 83 quadrupole couplings of various elements lay typically 10% from the measured ones, and within 25% four times in five, though small ones can be far off."}, "notes": ["The gradients are for atoms at rest. Vzz is the tensor's principal value of largest size. A coupling is the size of eQVzz/h, for the isotope's tabulated quadrupole moment Q (Stone, IAEA, INDC(NDS)-0833, 2021). A site's number counts its element's sites in the structure's order.", "The gradient at Pd is what is left of large parts that cancel. In our repeats of gradients over 0.3 × 10²¹ V/m² that passed our other checks, our DFT code's and VASP's sizes differed by over a quarter at 3 of 36 sites of Pd and 12 of 55 of Pt."], "caution": "Some of these results are doubtful; see the notes after them.", "structure": {"cell": {"a": 15.725, "b": 4.663, "c": 14.347, "beta": 105.47}, "sites": [["Ba", "2a", 0, 0, 0], ["Ba", "2a", 0.0674, 0, 0.5573], ["Ba", "2a", 0.2839, 0, 0.4094], ["Ba", "2a", 0.3786, 0, 0.7263], ["Ba", "2a", 0.5357, 0, 0.2682], ["Ba", "2a", 0.6886, 0, 0.8256], ["Ba", "2a", 0.7585, 0, 0.1349], ["Pd", "2a", 0.145, 0, 0.2021], ["Ag", "2a", 0.0339, 0, 0.7783], ["Ag", "2a", 0.3334, 0, 0.9711], ["Ag", "2a", 0.7316, 0, 0.582], ["Ag", "2a", 0.9129, 0, 0.3471]], "relaxed_in": "r²SCAN", "starting_structure": "a calculated one from the Alexandria database"}, "values": {"sites": {"Ba1": {"Vzz_1e21_V_per_m2": 3.39, "asymmetry": 0.97, "Vzz_axis": "along b", "isotope": "137Ba", "quadrupole_coupling_size_MHz": 19.3, "highest_NQR_line_MHz": 11.1}, "Ba2": {"Vzz_1e21_V_per_m2": -2.74, "asymmetry": 0.81, "Vzz_axis": "at 14° to its shortest bond (to Ag)", "isotope": "137Ba", "quadrupole_coupling_size_MHz": 15.6, "highest_NQR_line_MHz": 8.62}, "Ba3": {"Vzz_1e21_V_per_m2": 1.33, "asymmetry": 0.09, "Vzz_axis": "at 25° to its shortest bond (to Pd)", "isotope": "137Ba", "quadrupole_coupling_size_MHz": 7.59, "highest_NQR_line_MHz": 3.8}, "Ba4": {"Vzz_1e21_V_per_m2": 4.4, "asymmetry": 0.54, "Vzz_axis": "at 82° to its shortest bond (to Ag)", "isotope": "137Ba", "quadrupole_coupling_size_MHz": 25.1, "highest_NQR_line_MHz": 13.2}, "Ba5": {"Vzz_1e21_V_per_m2": 8.27, "asymmetry": 0.01, "Vzz_axis": "at 87° to its shortest bond (to Pd)", "isotope": "137Ba", "quadrupole_coupling_size_MHz": 47.2, "highest_NQR_line_MHz": 23.6}, "Ba6": {"Vzz_1e21_V_per_m2": 4.0, "asymmetry": 0.26, "Vzz_axis": "at 82° to its shortest bond (to Ag)", "isotope": "137Ba", "quadrupole_coupling_size_MHz": 22.9, "highest_NQR_line_MHz": 11.6}, "Ba7": {"Vzz_1e21_V_per_m2": 3.88, "asymmetry": 0.49, "Vzz_axis": "towards a neighbouring Ag", "isotope": "137Ba", "quadrupole_coupling_size_MHz": 22.1, "highest_NQR_line_MHz": 11.5}, "Pd": {"Vzz_1e21_V_per_m2": -1.3, "asymmetry": 0.77, "isotope": "105Pd", "quadrupole_coupling_size_MHz": 20.7, "highest_NQR_line_MHz": 5.7}, "Ag1": {"Vzz_1e21_V_per_m2": -2.64, "asymmetry": 0.69}, "Ag2": {"Vzz_1e21_V_per_m2": -3.55, "asymmetry": 0.7}, "Ag3": {"Vzz_1e21_V_per_m2": -4.49, "asymmetry": 0.63}, "Ag4": {"Vzz_1e21_V_per_m2": 1.22, "asymmetry": 0.04}}}, "ground_state": {"method": "r²SCAN", "program": "our DFT code", "energy_above_hull_meV_per_atom": 64, "magnetic_order": "none"}, "notes_on_the_results": {"notes": ["At Pd, Ag1, Ag2, Ag3 and Ag4, a coarser mesh of k-points may change the gradient by up to a quarter, or by 0.04 × 10²¹ V/m² where it is small.", "Where the asymmetry is near 1, Vzz's sign and axis say little."]}, "run_times": {"this_property": ["Our DFT code, r²SCAN single point with electric field gradients, 2 runs (12 atoms): 35 s (225 k-points) and 1.7 min (432 k-points) on 16 vCPUs (Intel Xeon)."]}}